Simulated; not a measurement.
{"formula": "ScHfGa4", "space_group": "Immm", "property": "electric field gradients and quadrupole couplings", "method": {"name": "r²SCAN", "program": "dft", "known_error": "In our tests on 74 crystals, 83 quadrupole couplings of various elements lay typically 10% from the measured ones, and within 25% four times in five, though small ones can be far off."}, "notes": ["The gradients are for atoms at rest. Vzz is the tensor's principal value of largest size. A coupling is the size of eQVzz/h, for the isotope's tabulated quadrupole moment Q (Stone, IAEA, INDC(NDS)-0833, 2021).", "Spin–orbit coupling is left out, which can move the gradients at and beside Hf. In our tests it moved some heavy elements' by next to nothing, and Bi's in Bi₂Se₃ by over half."], "caution": "Some of these results are doubtful; see the notes after them.", "structure": {"cell": {"a": 4.257, "b": 6.544, "c": 7.388}, "sites": [["Sc", "2a", 0, 0, 0], ["Hf", "2d", 0.5, 0, 0.5], ["Ga", "8l", 0, 0.2535, 0.3337]], "relaxed_in": "r²SCAN", "starting_structure": "a calculated one from the Alexandria database"}, "values": {"sites": {"Sc": {"Vzz_1e21_V_per_m2": -2.82, "asymmetry": 0.45, "isotope": "45Sc", "quadrupole_coupling_size_MHz": 15.0, "highest_NQR_line_MHz": 3.14}, "Hf": {"Vzz_1e21_V_per_m2": -13.4, "asymmetry": 0.42, "isotope": "177Hf", "quadrupole_coupling_size_MHz": 1089, "highest_NQR_line_MHz": 229}, "Ga": {"Vzz_1e21_V_per_m2": 3.25, "asymmetry": 0.04, "Vzz_axis": "at 79° to its shortest bond (to Ga)", "isotope": "69Ga", "quadrupole_coupling_size_MHz": 13.4, "highest_NQR_line_MHz": 6.71}}}, "ground_state": {"method": "r²SCAN", "program": "dft", "energy_above_hull_meV_per_atom": 66, "magnetic_order": "none"}, "notes_on_the_results": {"notes": ["Among the atoms of Ga, Vzz lies along 2 different directions.", "By Löwdin's projections, Ga's p orbital along the axis of Vzz holds 0.78 electrons, and the two across it 0.79 each on average. These counts move charge from anions to cations, so they compare only between sites with like neighbours, and to about 0.03 electron. In our tests an imbalance of under 0.2 electron followed the gradient poorly.", "At Sc and Hf, a coarser mesh of k-points may change the gradient by up to a quarter, or by 0.04 × 10²¹ V/m² where it is small."]}, "run_times": {"this_property": ["r²SCAN single point with electric field gradients, 2 runs (6 atoms): 14 s (2,048 k-points) and 24 s (4,608 k-points) on 16 vCPUs (AMD EPYC).", "r²SCAN single point (6 atoms, 864 k-points): 22 s on 4 vCPUs (AMD EPYC).", "Together these used 12 vCPU-minutes."]}}